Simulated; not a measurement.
{"formula": "SrLa2S2F4", "space_group": "I4/mmm", "property": "point defect", "of": {"defect": "F vacancy"}, "method": {"name": "HSE06 supercell at one k-point, with the atoms held where r²SCAN left them after a search in PBEsol, and corrected for its size", "program": "VASP 6.6.1, with our DFT code for the band gap and the permittivities, and pydefect 0.10.1 for the correction", "known_error": "Seven anion vacancies' levels were 0.5 eV from measured ones on average."}, "notes": ["Charges from +1 to −1 were calculated, in a supercell of 81 atoms whose images lie 12.2 Å apart. There, at one mean-value k-point, away from Γ, VASP relaxed five defect structures with PBEsol, and then, with r²SCAN, the best at each charge that the defect held. A relaxation stops, often at its first step in the second functional, once it is predicted to gain under 4 meV more in the first or 8 meV in the second, and that gain is counted. One that runs out of steps may have up to 50 meV left. The size correction (after Kumagai and Oba) uses a static permittivity of 11.3 to 14.9 by axis.", "The remaining notes are on the crystal's structure and ground state.", "The gap in r²SCAN is typically 20 to 30% too narrow, by our tests."], "caution": "Some of these results are doubtful; see the notes after them.", "values": {"host_band_gap_eV": 2.75, "stable_charges": [1, 0], "transition_levels": [{"charges": "+1/0", "above_valence_band_eV": 2.7, "below_conduction_band_eV": 0.04, "kind": "shallow donor"}]}, "structure": {"cell": {"a": 4.062, "c": 19.747}, "sites": [["Sr", "2a", 0, 0, 0], ["La", "4e", 0, 0, 0.345], ["S", "4e", 0, 0, 0.1966], ["F", "8g", 0, 0.5, 0.0726]], "relaxed_in": "r²SCAN", "starting_structure": "a calculated one, made by putting other elements into a structure from the Materials Project or the Crystallography Open Database and relaxing it with the learned potential PET-OMat"}, "ground_state": {"method": "r²SCAN", "program": "our DFT code", "energy_above_hull_meV_per_atom": 1, "magnetic_order": "none"}, "notes_on_the_results": {"notes": ["VASP then ran HSE06 on two of the defect's structures and on the perfect cell, with the atoms held. Those are the states that were stable in r²SCAN or might become so, and the hybrid hasn't tested any other charge. The valence-band top is the perfect cell's highest level, moved by r²SCAN's step from its k-point to the true top, and the gap of 2.7 eV is HSE06's by our DFT code.", "As the Fermi level rises through the gap, the defect's charge goes from +1 to 0. (+1/0) is shallow: no deeper state of its electron was found, and a hydrogen-like model with a calculated band mass of 0.58 free-electron masses binds it by roughly 0.042 eV. No negative state was found to be stable in the gap.", "Counting from the valence-band top, the study from r²SCAN's energies, in the same gap, has (+1/0) shallow, about 0.042 eV from the conduction-band bottom by a hydrogen-like model.", "At a charge of +1, its 2 nearest Sr (at first 2.49 Å away) move about 0.1 Å outwards, its 2 nearest La (at first 2.60 Å away) move about 0.15 Å outwards, and its 5 nearest F (at first 2.87 Å away) move about 0.2 Å inwards.", "In HSE06 some of the charge is in a band at a charge of 0, so that state is left out.", "Much of the conduction-band bottom lies on La, whose 4f levels r²SCAN misplaces, so the defect's levels are less sure than usual.", "These further numbers aren't settled. A state at a charge of 0 isn't counted, since some of the charge is in a band. If it is counted, then by HSE06's own states, at +1 and 0, (+1/0) lies 0.05 eV below the conduction-band bottom. The energy of so spread an electron depends on the cell. At its one k-point, the perfect crystal's lowest empty level lies 0.37 eV above the conduction-band bottom, and the electron gains up to 0.09 eV by exchange with itself.", "A shallow level's depth isn't the hybrid's own, since the model takes its mass and permittivity from the study in r²SCAN. HSE06 often makes so wide a gap too narrow, by a few tenths of an eV or, in the widest, by over 2 eV, so levels may lie further from one edge or both than is given, and one just inside the true gap may be missed."]}, "run_times": {"this_property": ["Our DFT code, r²SCAN single point (9 atoms, 64 k-points): 6 s on 4 vCPUs (Intel Xeon).", "Our DFT code, HSE06 single point with band energies (9 atoms, 64 k-points, bands at 1 k-point): 9.2 min on 16 vCPUs (Intel Xeon).", "Our DFT code, r²SCAN single point with band energies (9 atoms, 147 k-points, bands at 4 k-points): 8 s on 4 vCPUs (Intel Xeon).", "Our DFT code, r²SCAN DFPT Γ-point phonons, permittivity and Born charges with their ground state (9 atoms, 100 k-points, further k-points of its own for the field's response): 20 s on 16 vCPUs (AMD EPYC).", "pydefect, finite-size charge corrections, 5 runs: 2 to 3 s each on 4 vCPUs, summing to 12 s.", "Its runs, timed or not, include those on the perfect crystal, and the semilocal search for the defect's structures."]}}